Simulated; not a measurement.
{"formula": "C16H13ClOS", "space_group": "Cc", "property": "electric field gradients and quadrupole couplings", "method": {"name": "r²SCAN+rVV10", "program": "dft", "known_error": "In our tests on 74 crystals, 83 quadrupole couplings of various elements lay typically 10% from the measured ones, and within 25% four times in five, though small ones can be far off."}, "notes": ["The gradients are for atoms at rest. Vzz is the tensor's principal value of largest size. A coupling is the size of eQVzz/h, for the isotope's tabulated quadrupole moment Q (Stone, IAEA, INDC(NDS)-0833, 2021). A site's number counts its element's sites in the structure's order.", "Our tests had no ²H. Where water or a CH₃, NH₃ or NH₄ group turns, a measured coupling is an average, and can be far smaller."], "caution": "Some of these results are doubtful; see the notes after them.", "values": {"sites": {"C1": {"Vzz_1e21_V_per_m2": 3.32, "asymmetry": 0.06}, "C2": {"Vzz_1e21_V_per_m2": 2.55, "asymmetry": 0.29}, "C3": {"Vzz_1e21_V_per_m2": 2.36, "asymmetry": 0.27}, "C4": {"Vzz_1e21_V_per_m2": -2.68, "asymmetry": 0.53}, "C5": {"Vzz_1e21_V_per_m2": 2.61, "asymmetry": 0.04}, "C6": {"Vzz_1e21_V_per_m2": -3.77, "asymmetry": 0.64}, "C7": {"Vzz_1e21_V_per_m2": 2.36, "asymmetry": 0.32}, "C8": {"Vzz_1e21_V_per_m2": 2.56, "asymmetry": 0.29}, "C9": {"Vzz_1e21_V_per_m2": 3.48, "asymmetry": 0.11}, "C10": {"Vzz_1e21_V_per_m2": 3.55, "asymmetry": 0.12}, "C11": {"Vzz_1e21_V_per_m2": 2.6, "asymmetry": 0.22}, "C12": {"Vzz_1e21_V_per_m2": 4.44, "asymmetry": 0.21}, "C13": {"Vzz_1e21_V_per_m2": 2.22, "asymmetry": 0.48}, "C14": {"Vzz_1e21_V_per_m2": 4.01, "asymmetry": 0.31}, "C15": {"Vzz_1e21_V_per_m2": 2.44, "asymmetry": 0.26}, "C16": {"Vzz_1e21_V_per_m2": 3.1, "asymmetry": 0.06}, "H1": {"Vzz_1e21_V_per_m2": 2.82, "asymmetry": 0.07, "isotope": "2H", "quadrupole_coupling_size_MHz": 0.195, "highest_NQR_line_MHz": 0.15}, "H2": {"Vzz_1e21_V_per_m2": 2.92, "asymmetry": 0.09, "isotope": "2H", "quadrupole_coupling_size_MHz": 0.202, "highest_NQR_line_MHz": 0.156}, "H3": {"Vzz_1e21_V_per_m2": 2.75, "asymmetry": 0.03, "isotope": "2H", "quadrupole_coupling_size_MHz": 0.19, "highest_NQR_line_MHz": 0.144}, "H4": {"Vzz_1e21_V_per_m2": 2.75, "asymmetry": 0.03, "isotope": "2H", "quadrupole_coupling_size_MHz": 0.19, "highest_NQR_line_MHz": 0.144}, "H5": {"Vzz_1e21_V_per_m2": 2.83, "asymmetry": 0.04, "isotope": "2H", "quadrupole_coupling_size_MHz": 0.196, "highest_NQR_line_MHz": 0.149}, "H6": {"Vzz_1e21_V_per_m2": 2.89, "asymmetry": 0.07, "isotope": "2H", "quadrupole_coupling_size_MHz": 0.2, "highest_NQR_line_MHz": 0.153}, "H7": {"Vzz_1e21_V_per_m2": 2.87, "asymmetry": 0.06, "isotope": "2H", "quadrupole_coupling_size_MHz": 0.198, "highest_NQR_line_MHz": 0.152}, "H8": {"Vzz_1e21_V_per_m2": 2.84, "asymmetry": 0.04, "isotope": "2H", "quadrupole_coupling_size_MHz": 0.196, "highest_NQR_line_MHz": 0.149}, "H9": {"Vzz_1e21_V_per_m2": 2.81, "asymmetry": 0.07, "isotope": "2H", "quadrupole_coupling_size_MHz": 0.194, "highest_NQR_line_MHz": 0.149}, "H10": {"Vzz_1e21_V_per_m2": 2.81, "asymmetry": 0.09, "isotope": "2H", "quadrupole_coupling_size_MHz": 0.194, "highest_NQR_line_MHz": 0.15}, "H11": {"Vzz_1e21_V_per_m2": 2.75, "asymmetry": 0.04, "isotope": "2H", "quadrupole_coupling_size_MHz": 0.19, "highest_NQR_line_MHz": 0.145}, "H12": {"Vzz_1e21_V_per_m2": 2.81, "asymmetry": 0.06, "isotope": "2H", "quadrupole_coupling_size_MHz": 0.194, "highest_NQR_line_MHz": 0.149}, "H13": {"Vzz_1e21_V_per_m2": 2.83, "asymmetry": 0.06, "isotope": "2H", "quadrupole_coupling_size_MHz": 0.195, "highest_NQR_line_MHz": 0.149}, "O": {"Vzz_1e21_V_per_m2": -17.2, "asymmetry": 0.13, "isotope": "17O", "quadrupole_coupling_size_MHz": 10.7, "highest_NQR_line_MHz": 3.19}, "S": {"Vzz_1e21_V_per_m2": -22.0, "asymmetry": 0.81, "isotope": "33S", "quadrupole_coupling_size_MHz": 37.0, "highest_NQR_line_MHz": 20.4}, "Cl": {"Vzz_1e21_V_per_m2": 34.1, "asymmetry": 0.14, "Vzz_axis": "towards a neighbouring C", "isotope": "35Cl", "quadrupole_coupling_size_MHz": 67.4, "highest_NQR_line_MHz": 33.8}}}, "structure": {"cell": {"a": 33.157, "b": 6.83, "c": 5.759, "beta": 91.03}, "sites": [["C", "4a", 0, 0.1689, 0], ["C", "4a", 0.0046, 0.3301, 0.5609], ["C", "4a", 0.0374, 0.1888, 0.8995], ["C", "4a", 0.0401, 0.271, 0.6782], ["C", "4a", 0.1224, 0.2272, 0.7474], ["C", "4a", 0.2355, 0.2638, 0.3255], ["C", "4a", 0.2428, 0.1858, 0.5454], ["C", "4a", 0.2667, 0.3271, 0.1864], ["C", "4a", 0.2823, 0.1753, 0.6272], ["C", "4a", 0.3061, 0.3114, 0.2688], ["C", "4a", 0.3143, 0.2377, 0.4909], ["C", "4a", 0.3559, 0.2344, 0.5925], ["C", "4a", 0.3897, 0.2353, 0.4325], ["C", "4a", 0.4271, 0.2804, 0.512], ["C", "4a", 0.4644, 0.2709, 0.3866], ["C", "4a", 0.4675, 0.1915, 0.1621], ["H", "4a", 0.0066, 0.396, 0.3904], ["H", "4a", 0.064, 0.1406, 0.9951], ["H", "4a", 0.119, 0.3121, 0.9063], ["H", "4a", 0.12, 0.0706, 0.7829], ["H", "4a", 0.1516, 0.2592, 0.6731], ["H", "4a", 0.2181, 0.135, 0.6501], ["H", "4a", 0.2602, 0.3875, 0.0162], ["H", "4a", 0.289, 0.1175, 0.7987], ["H", "4a", 0.3303, 0.3581, 0.1577], ["H", "4a", 0.384, 0.1972, 0.2521], ["H", "4a", 0.4298, 0.3252, 0.6931], ["H", "4a", 0.4406, 0.1421, 0.0687], ["H", "4a", 0.4982, 0.3942, 0.6721], ["O", "4a", 0.3607, 0.2318, 0.8053], ["S", "4a", 0.0856, 0.3058, 0.5341], ["Cl", "4a", 0.1862, 0.2819, 0.2184]], "relaxed_in": "r²SCAN+rVV10", "starting_structure": "a measured one from the Crystallography Open Database"}, "ground_state": {"method": "r²SCAN+rVV10", "program": "dft", "energy_above_hull_meV_per_atom": 191, "magnetic_order": "none"}, "notes_on_the_results": {"notes": ["Among the atoms of Cl, Vzz lies along 2 different directions.", "By Löwdin's projections, Cl's p orbital along the axis of Vzz holds 1.28 electrons, and the two across it 1.94 each on average. These counts move charge from anions to cations, so they compare only between sites with like neighbours, and to about 0.03 electron. In our tests such counts followed large changes of a gradient, but not always those of about 10%.", "Where the asymmetry is near 1, Vzz's sign and axis say little.", "The remaining notes are on the crystal's structure and ground state.", "In our tests on crystals of molecules, so narrow a gap in r²SCAN+rVV10 was typically 25 to 40% narrower than HSE06's, which may itself be too narrow."]}, "run_times": {"this_property": ["r²SCAN+rVV10 single point with electric field gradients (64 atoms, 72 k-points): 32 s on 16 vCPUs (Intel Xeon).", "r²SCAN+rVV10 single point (64 atoms, 72 k-points): 58 s on 16 vCPUs (Intel Xeon).", "Together these used 24 vCPU-minutes."]}}